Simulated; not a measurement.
{"title": "Selective deposition: binding and first reactions of MoOCl₄ [tetrachlorooxomolybdenum] on amorphous TiO₂ with 4.1 OH per nm²", "notation": "A star marks what is bound to the surface.", "series": [{"series": "Selective deposition: MoOCl₄ [tetrachlorooxomolybdenum] on each surface", "what_changes": "the surface"}, {"series": "Selective deposition: each precursor on amorphous TiO₂ with 4.1 OH per nm²", "what_changes": "the precursor"}], "method": {"slab": "The slab is a free film of fixed area, which a learned potential quenched from the melt and r²SCAN+rVV10 relaxed. Its lower part is held, and its back is bare. r²SCAN+rVV10 chose the places of three split water molecules on top, and found none of the potential's annealed forms lower. For this record DFT relaxed all but the 47 held atoms of the slab's 117 (Ti₃₆H₆O₇₅), in a periodic cell of 13.00 by 13.00 Å at 120° (1.46 nm²) that is 30 Å high.", "dft": "Plane-wave PAW DFT, with a cutoff of 540 eV (around which the plane waves fade out), the Γ point alone, Gaussian smearing of 0.01 eV and a dipole correction. Each gas is one molecule in a box, at the same cutoff. Structures were converged on r²SCAN+rVV10's own forces, to 0.03 eV/Å unless a doubt says otherwise, by our optimiser, in which a learned potential only chooses the next point. Each energy is then a single point with a search for lower electronic states, magnetic ones included. The values in HSE06-D3(BJ), optB88-vdW, rev-vdW-DF2 and ωB97M-V are such single points on r²SCAN+rVV10's structures, and not those methods' own minima or saddles. ωB97M-V was run only where r²SCAN+rVV10 gives the slab a gap of over 1.2 eV in all the states concerned.", "search_for_poses": "Poses of the whole molecule were proposed by the learned potential PET-MAD-S 1.6.0 and another learned potential, from 208 starts and by brief heating. DFT relaxed 7 of the lowest. The bound state is the lowest that stayed whole, of those and of the reactions' own starts, and a lower one may exist.", "search_for_reactions": "The sorts of reaction were chosen by rule, from the molecule's groups and the face's sites. Each was searched with the potential PET-MAD (PET-MAD-S 1.6, learned from r²SCAN without spin), with D3(BJ) added, from many docked starts at a few sites of each kind and from the lowest poses, by climbing from half-made bonds and by driving them. A second search with a learned potential proposed further paths. DFT followed the likeliest paths of the likeliest sorts, going by their tops and by how firmly their products are held. A product is its own path's, and a lower one may lie at another site. A saddle has a negative curvature in DFT, and was followed down on both sides. No barrier was searched for between the gas, the bound state and a path's own start. A lower path, or another reaction altogether, may exist.", "warnings": "The optimiser's points go through the program's interface for dynamics, which can warn of a trajectory's energy whenever the search jumps to an unrelated structure. A real change of electronic state at a given structure shows against its single point, and is then listed as a doubt.", "states": "All of these are r²SCAN+rVV10's, unless a key names another method. An atom's number is its place in the cell, and a bonded neighbour is any atom within about 1.3 times the sum of the covalent radii, which at a saddle can be a mere contact. Energies count from the surface before the step, with any arriving gas far away. An imaginary wavenumber is from DFT's curvature along a direction that the optimiser's model gave, so its size is a lower limit. A slab's gap and edges are those of the whole thin slab at its k-points, surface states and underside included, so they aren't the material's own. Where a molecule has no bound empty level, its LUMO is a state of its box. The dipole is the whole cell's, and is positive where its positive end is on top. Lists of vibrations hold the other atoms still, and so can give a smaller imaginary one. Positions are those of the molecule and the atoms that hold it, with the vacuum along +z."}, "known_errors": ["This method's transition states missed our check against measurements: r²SCAN+rVV10 put 18 of 19, mostly of small molecules on silicon and metals, lower against the gas than experiments do, and was off by 0.38 eV on average (76% of their mean size, or 3.7 decades in a rate at 250 °C), and rev-vdW-DF2 by 0.30 eV (59%). A second check judged r²SCAN+rVV10's mean errors by pass marks that we fixed beforehand. Its measurements are mostly of small molecules, and its desorptions mostly of weakly bound ones, near 200 K. The 55 free-energy barriers to desorption from metals were 22% off, mostly too high, which passes, but is no better than guessing one value for all (rev-vdW-DF2 was 30% off, mostly too low, and misses). Without Au and Ag r²SCAN+rVV10's error is 32%, which would miss. The 31 on bare oxides and graphite were 18% off, which passes (rev-vdW-DF2 was 29% off, and misses). The 20 prefactors of desorption were 1.5 decades off, mostly too high, which only just passes, but is no better than guessing one value for all. The 16 free-energy barriers to a first reaction on metals were 26% off, mostly too low, which misses (rev-vdW-DF2 was 26% off, mostly too low, and misses). The 14 free-energy barriers to a layer's decomposition on metals were 51% off, mostly too high, which misses, and is no better than guessing one value for all (rev-vdW-DF2 was 50% off, and misses). The worst was four times too high, in a perfect layer that left its fragments no free site, and 3 more layers gave no value. The 10 chances that a precursor reacts at a collision were 4.2 decades off, too high in 8, which misses, and is no better than guessing one value for all (rev-vdW-DF2 was 4.0 decades off, too high in 8, and misses). About half of those references are our estimates from the dose that saturates a face, whereas the calculation is for its best site. The 12 chances that H₂ or CH₄ reacts at a collision with a metal were 1.6 decades off, too high in 12, which passes (rev-vdW-DF2 was 1.0 decades off, too high in 10, and passes). The 43 full layers' densities were 27% off, which misses. On metals the outcome was right for 42 of 43 molecules that react on heating, and 18 of 27 that leave whole, which misses. Another 5 of its slowest cases hadn't ended. No rate was checked for a precursor of Mo, Ru or Hf, on a native oxide, or for any precursor on a layer.", "In r²SCAN+rVV10, 39 bound states moved by 0.02 eV on average (1% of the binding), and by 0.2 eV at most. The tops of 34 fastest reactions moved by 0.11 eV (11% of the barrier): four were lower by 0.1 to 0.5 eV, and three were higher, the worst by 0.8 and 1.2 eV. Once a slower reaction's top fell by 0.5 eV, which made it the fastest. Both searches share their potentials and their rules for sites, so they can miss the same path.", "Outside the rates, energies are electronic ones, extrapolated to no smearing, with no zero-point, thermal or entropy terms and no spin–orbit coupling. They hold for this slab and coverage, and the slab's size wasn't varied for this case.", "The face is one ideal slab, without steps, defects or impurities other than any that its description names, and it carries one such molecule in each cell.", "These are calculated steps on ideal slabs, and no forecast of whether or where a film grows, even where the methods agree. A rule that we built on such steps called 22 of 50 published cases of selective deposition rightly (44%), where always saying “no selectivity” gets 25."], "doubts": ["Some of these results are doubtful; see the notes after them."], "binding": {"value": {"quantity": "adsorption energy, which is negative where it binds. With its sign turned it's the barrier to desorption, if none lies in the way of adsorption", "eV": {"r²SCAN+rVV10": -1.25, "HSE06-D3(BJ)": -1.35, "optB88-vdW": -1.18, "rev-vdW-DF2": -0.98, "ωB97M-V": -1.28}, "agreement": "The slab's 5 methods with dispersion agree on the sign, and span 0.37 eV, or 30% of r²SCAN+rVV10's value."}, "relaxed_poses_above_the_lowest_in_r²SCAN+rVV10_eV": "0.00, 0.00, 0.09, 0.10, 0.22, 0.27, 0.39. These are the relaxations' own energies, before any search for a lower magnetic state.", "held_by": "1 bond between its Mo and the face's O and 2 bonds between its Cl and the face's Ti", "shortest_distances_Å": {"its Mo to the face's O": 2.28, "its Cl to the face's Ti": 2.75}, "its_most_stretched_bond": "Mo–Cl, by 5%", "states": {"the surface alone": {"bonded_neighbours_Å": {"Ti100": "O11 1.80, O115 1.81, O89 1.87, O71 1.91, O50 2.20", "O115": "H116 0.96, Ti100 1.81"}, "bader_charges_e": {"Ti100": 2.33, "O115": -1.13}, "gap_eV": {"r²SCAN+rVV10": 3.22, "HSE06-D3(BJ)": 4.4}, "band_edges_from_the_vacuum_eV": {"r²SCAN+rVV10": {"highest_filled": -7.82, "lowest_empty": -4.6}, "HSE06-D3(BJ)": {"highest_filled": -8.55, "lowest_empty": -4.15}}, "dipole_e_Å": 0.3}, "the free molecule": {"bonded_neighbours_Å": {"Mo118": "O119 1.65, Cl123 2.29, Cl120 2.29, Cl122 2.29, Cl121 2.29", "Cl121": "Mo118 2.29"}, "bader_charges_e": {"Mo118": 2.39, "Cl121": -0.44}, "homo_lumo_gap_eV": {"r²SCAN+rVV10": 1.66, "HSE06-D3(BJ)": 2.49}}, "the bound molecule": {"bonded_neighbours_Å": {"Ti100": "O11 1.78, O89 1.85, O71 1.92, O115 1.94, O50 2.10, Cl121 2.75", "O115": "H116 0.96, Ti100 1.94, Mo118 2.28", "Mo118": "O119 1.66, O115 2.28, Cl122 2.28, Cl120 2.29, Cl123 2.34, Cl121 2.39", "Cl121": "Mo118 2.39, Ti100 2.75"}, "bader_charges_e": {"Ti100": 2.34, "O115": -1.21, "Mo118": 2.47, "Cl121": -0.52, "sum over the atoms from the gas": -0.02}, "gap_eV": {"r²SCAN+rVV10": 1.76, "HSE06-D3(BJ)": 2.61}, "dipole_e_Å": 0.12}}, "vibrations": {"method": "r²SCAN+rVV10, harmonic, with imaginary wavenumbers written as negative", "moving_atoms": "HCl4MoO2", "zero_point_energy_less_the_reactants_eV": 0.05, "wavenumbers_per_cm": [3785, 1037, 833, 504, 429, 391, 368, 359, 309, 279, 256, 237, 220, 203, 194, 146, 142, 132, 90, 77, 72, 44, 39, 16]}, "positions_Å": "O11 -1.15 9.10 13.96; Ti28 2.68 10.08 15.69; O50 0.51 6.86 13.86; O71 -1.69 6.87 15.51; O89 1.36 8.97 15.26; Ti100 -0.32 8.20 15.25; O115 -0.88 9.10 16.87; H116 -1.83 9.26 16.92; Mo118 -0.13 8.24 18.83; O119 0.53 7.52 20.17; Cl120 -2.05 7.01 18.71; Cl121 0.87 6.73 17.26; Cl122 -1.25 9.98 19.78; Cl123 1.66 9.67 18.38"}, "reactions": [{"sort": "exchange of its Cl with the face's O–H", "equation": "O–H* + MoOCl₄ → O–MoOCl₃* + HCl", "reacting_bonds": {"where_the_path's_search_began": "at an OH bonded to one Ti, with that group's own hydrogen", "bonds_to_form": ["H116–Cl120", "Mo118–O115"], "bonds_to_break": ["O115–H116"], "bonds_free_to_break_or_stay": ["Mo118–Cl120"]}, "outcome": "One saddle was found on the path. Another proposed path has a saddle 0.31 eV lower in r²SCAN+rVV10, but was passed over, as its product was poorer or its other stages higher or not found.", "values": [{"quantity": "barrier, from the bound molecule to the highest saddle", "eV": {"HSE06-D3(BJ)": 0.65, "optB88-vdW": 0.58, "rev-vdW-DF2": 0.53, "ωB97M-V": 0.77}}, {"quantity": "energy of the highest saddle, from the reactants apart", "eV": {"optB88-vdW": -0.6, "rev-vdW-DF2": -0.45, "ωB97M-V": -0.51}}, {"quantity": "reaction energy with all the products on the surface, from the reactants apart", "eV": {"r²SCAN+rVV10": -1.31, "HSE06-D3(BJ)": -1.39, "optB88-vdW": -1.23, "rev-vdW-DF2": -1.04, "ωB97M-V": -1.29}, "agreement": "The slab's 5 methods with dispersion agree on the sign, and span 0.35 eV, or 27% of r²SCAN+rVV10's value."}, {"quantity": "reaction energy with the by-product in the gas, from the reactants apart", "eV": {"r²SCAN+rVV10": -0.86, "HSE06-D3(BJ)": -0.99, "optB88-vdW": -0.79, "rev-vdW-DF2": -0.66, "ωB97M-V": -0.95}, "agreement": "The slab's 5 methods with dispersion agree on the sign, and span 0.33 eV, or 38% of r²SCAN+rVV10's value."}, {"quantity": "desorption energy of the by-product, which includes the surface's relaxation afterwards, with no barrier searched for", "eV": {"r²SCAN+rVV10": 0.45, "HSE06-D3(BJ)": 0.41, "optB88-vdW": 0.43, "rev-vdW-DF2": 0.38, "ωB97M-V": 0.34}, "agreement": "The slab's 5 methods with dispersion agree on the sign, and span 0.11 eV, or 24% of r²SCAN+rVV10's value."}], "notes": ["HSE06-D3(BJ)'s values are less sure, since the program warned of the saddle (dispersion reference change)."], "states": [{"state": "the path's start", "is": "a minimum", "energy_eV": -1.21, "lengths_Å": {"H116–Cl120": 2.38, "Mo118–O115": 2.08, "O115–H116": 0.97, "Mo118–Cl120": 2.38}, "bonded_neighbours_Å": {"O115": "H116 0.97, Ti100 2.03, Mo118 2.08", "H116": "O115 0.97", "Mo118": "O119 1.70, O115 2.08, Cl123 2.24, Cl121 2.26, Cl120 2.38, Cl122 2.48", "Cl120": "Mo118 2.38"}, "bader_charges_e": {"O115": -1.16, "H116": 0.62, "Mo118": 2.5, "Cl120": -0.53, "sum over the atoms from the gas": -0.16}, "gap_eV": {"r²SCAN+rVV10": 1.58, "HSE06-D3(BJ)": 2.44}, "other_bonds_since_the_reactants": "Ti28–O119 and Ti100–Cl122 formed"}, {"state": "the saddle", "is": "a saddle", "lengths_Å": {"H116–Cl120": 1.54, "Mo118–O115": 1.9, "O115–H116": 1.24, "Mo118–Cl120": 2.75}, "angles_deg": {"O115–H116–Cl120": 147, "Mo118–Cl120–H116": 56, "H116–O115–Mo118": 90, "Cl120–Mo118–O115": 67}, "imaginary_wavenumber_per_cm": 870, "bonded_neighbours_Å": {"O115": "H116 1.24, Mo118 1.90, Ti100 2.02", "H116": "O115 1.24, Cl120 1.54", "Mo118": "O119 1.68, O115 1.90, Cl123 2.26, Cl121 2.26, Cl122 2.47, Cl120 2.75", "Cl120": "H116 1.54, Mo118 2.75"}, "bader_charges_e": {"O115": -1.07, "H116": 0.53, "Mo118": 2.52}, "gap_eV": {"r²SCAN+rVV10": 1.75, "HSE06-D3(BJ)": 2.66}, "dipole_e_Å": 0.1, "other_bonds_since_the_reactants": "Ti28–O119 and Ti100–Cl122 formed"}, {"state": "the path's end", "is": "a minimum", "energy_eV": -1.31, "lengths_Å": {"H116–Cl120": 1.33, "Mo118–O115": 1.79, "O115–H116": 2.57, "Mo118–Cl120": 3.01}, "bonded_neighbours_Å": {"O115": "Mo118 1.79, Ti100 1.94", "H116": "Cl120 1.33", "Mo118": "O119 1.68, O115 1.79, Cl121 2.25, Cl123 2.29, Cl122 2.51", "Cl120": "H116 1.33"}, "bader_charges_e": {"O115": -0.97, "H116": 0.41, "Mo118": 2.52, "Cl120": -0.41}, "gap_eV": {"r²SCAN+rVV10": 2.47, "HSE06-D3(BJ)": 3.37}, "dipole_e_Å": 0.03, "other_bonds_since_the_reactants": "Ti28–O119 and Ti100–Cl122 formed"}, {"state": "the surface after the step", "is": "a minimum", "lengths_Å": {"Mo118–O115": 1.76}, "bonded_neighbours_Å": {"O115": "Mo118 1.76, Ti100 2.02", "Mo118": "O119 1.69, O115 1.76, Cl121 2.27, Cl123 2.28, Cl122 2.50"}, "bader_charges_e": {"O115": -0.95, "Mo118": 2.52}, "gap_eV": {"r²SCAN+rVV10": 2.32, "HSE06-D3(BJ)": 3.25}, "band_edges_from_the_vacuum_eV": {"r²SCAN+rVV10": {"highest_filled": -7.93, "lowest_empty": -5.61}, "HSE06-D3(BJ)": {"highest_filled": -8.59, "lowest_empty": -5.34}}, "dipole_e_Å": 0.16, "other_bonds_since_the_reactants": "Ti28–O119 and Ti100–Cl122 formed"}, {"state": "the leaving gas", "is": "a molecule of HCl", "lengths_Å": {"H116–Cl120": 1.28}, "bonded_neighbours_Å": {"H116": "Cl120 1.28", "Cl120": "H116 1.28"}, "bader_charges_e": {"H116": 0.29, "Cl120": -0.29}, "homo_lumo_gap_eV": {"r²SCAN+rVV10": 7.77, "HSE06-D3(BJ)": 8.29}}], "vibrations_at_its_top": {"method": "r²SCAN+rVV10, harmonic, with imaginary wavenumbers written as negative", "moving_atoms": "HCl4MoO2", "zero_point_energy_less_the_reactants_eV": -0.09, "wavenumbers_per_cm": [1384, 982, 935, 711, 532, 435, 401, 381, 295, 277, 271, 218, 198, 164, 150, 130, 111, 102, 90, 74, 51, 42, 16, -882]}, "positions_Å": {"the saddle": "Ti28 2.67 10.09 15.70; Ti100 -0.31 8.14 15.20; O115 -0.85 9.07 16.91; H116 -1.74 8.45 17.51; Mo118 0.29 8.90 18.42; O119 1.66 9.66 17.80; Cl120 -2.15 7.71 18.80; Cl121 -0.58 10.63 19.59; Cl122 0.85 6.81 17.24; Cl123 1.01 7.78 20.24", "the surface after the step": "Ti28 2.67 10.09 15.71; Ti100 -0.31 8.14 15.21; O115 -0.84 9.16 16.88; Mo118 0.20 9.10 18.29; O119 1.71 9.72 17.86; Cl121 -0.73 10.85 19.37; Cl122 0.79 6.89 17.28; Cl123 0.19 7.86 20.21"}}, {"sort": "scission of its Mo–Cl bond", "equation": "MoOCl₄ → MoOCl₃* + Cl*", "reacting_bonds": {"where_the_path's_search_began": "with the molecule's Mo brought to an OH bonded to one Ti, and its Cl to a Ti atom bonded to five O", "bonds_to_form": ["Mo118–O115", "Cl121–Ti28"], "bonds_to_break": ["Mo118–Cl121"]}, "outcome": "One saddle was found on the path. Another proposed path has a saddle 0.19 eV lower in r²SCAN+rVV10, but was passed over, as its product was poorer or its other stages higher or not found.", "values": [{"quantity": "barrier, from the bound molecule to the highest saddle", "eV": {"r²SCAN+rVV10": 0.54, "HSE06-D3(BJ)": 0.53, "optB88-vdW": 0.53, "rev-vdW-DF2": 0.53}, "agreement": "The slab's 4 methods with dispersion span 0.01 eV, or 2% of r²SCAN+rVV10's value."}, {"quantity": "energy of the highest saddle, from the reactants apart", "eV": {"HSE06-D3(BJ)": -0.82, "optB88-vdW": -0.65, "rev-vdW-DF2": -0.46}}, {"quantity": "reaction energy with all the products on the surface, from the reactants apart", "eV": {"r²SCAN+rVV10": -1.61, "HSE06-D3(BJ)": -1.74, "optB88-vdW": -1.53, "rev-vdW-DF2": -1.31}, "agreement": "The slab's 4 methods with dispersion agree on the sign, and span 0.43 eV, or 27% of r²SCAN+rVV10's value."}], "states": [{"state": "the saddle", "is": "a saddle", "lengths_Å": {"Mo118–O115": 2.03, "Cl121–Ti28": 2.49, "Mo118–Cl121": 3.21}, "angles_deg": {"Cl121–Mo118–O115": 60, "Mo118–Cl121–Ti28": 115}, "imaginary_wavenumber_per_cm": 70, "bonded_neighbours_Å": {"Ti28": "O89 1.81, O38 1.82, O14 2.02, O112 2.07, O102 2.07, Cl121 2.49", "O115": "H116 1.00, Ti100 2.02, Mo118 2.03", "Mo118": "O119 1.65, O115 2.03, Cl122 2.22, Cl123 2.28, Cl120 2.35", "Cl121": "Ti28 2.49"}, "bader_charges_e": {"Ti28": 2.34, "O115": -1.18, "Mo118": 2.47, "Cl121": -0.65, "sum over the atoms from the gas": -0.02}, "gap_eV": {"r²SCAN+rVV10": 1.05, "HSE06-D3(BJ)": 1.89}, "dipole_e_Å": 0.25, "other_bonds_since_the_reactants": "Ti100–Cl120 formed"}, {"state": "the path's end", "is": "a minimum", "energy_eV": -1.61, "lengths_Å": {"Mo118–O115": 1.99, "Cl121–Ti28": 2.38, "Mo118–Cl121": 4.18}, "bonded_neighbours_Å": {"Ti28": "O38 1.79, O89 1.85, O112 2.03, O102 2.07, O14 2.10, Cl121 2.38", "O115": "H116 1.03, Mo118 1.99, Ti100 2.02", "Mo118": "O119 1.66, O115 1.99, O71 2.18, Cl123 2.26, Cl122 2.26, Cl120 2.47", "Cl121": "Ti28 2.38"}, "bader_charges_e": {"Ti28": 2.34, "O115": -1.15, "Mo118": 2.56, "Cl121": -0.6, "sum over the atoms from the gas": -0.07}, "gap_eV": {"r²SCAN+rVV10": 1.53, "HSE06-D3(BJ)": 2.41}, "dipole_e_Å": 0.03, "other_bonds_since_the_reactants": "O71–Mo118 and Ti100–Cl120 formed"}]}], "other_sorts_that_were_searched": [{"sort": "addition of the face's O–H to its oxo ligand", "equation": "O–H* + MoOCl₄ → O–MoCl₄(OH)*", "outcome": "The potential ranked it behind those above, so DFT didn't follow it."}], "rates": {"about": "Rates are by transition-state theory, from each named method's energies on r²SCAN+rVV10's structures, with a value for each temperature. The spread is the range of the methods' logarithms. rev-vdW-DF2 and optB88-vdW are close kin, so their agreement shows little. Gases are ideal, with their translation, rigid rotation, symmetry number and spin. Calculated vibrations are r²SCAN+rVV10's harmonic ones, of the whole molecule and of the surface's light atoms that it engages. A small imaginary one counts as real, and any under 50 cm⁻¹ is raised to that. Estimated vibrations come from a rule of ours, which turns a gas's rigid motions into soft vibrations and is fitted to calculated ones, so their prefactors are only typical ones. On 919 calculated states, most of them outside that fit, it misses the free energy's thermal part by 12% on average (about 13-fold in a rate at 280 °C), and by far more with bulky ligands, so it's shifted to match a like calculated state where there is one. Every site is taken to cover 0.2 nm², to match the calculated one, to ignore its neighbours and to trap each molecule that strikes it while it's empty. Desorption follows from that by detailed balance. “At once” marks a constant over kT/h, about 10¹³ s⁻¹, where this theory fails and no spread is given. A reaction's rate is how fast an unreacted site is converted for good, if that were its only reaction. A product can fall back until its by-product leaves, or until a further step uses it up, which is assumed to take a second. Only the time that a site spends unreacted is counted, so a rate can exceed that step's. The rate includes the wait for a molecule, so it can't exceed the collisions, and methods that all reach that limit may still differ on the barrier. Tunnelling, other conformers and a weakly bound molecule's free gliding are left out, so the spread isn't the whole error. These are single steps on an ideal face, and not rates of growth.", "celsius": [150, 250, 350, 450], "gas_pressure_Pa": 10, "log10_collisions_with_a_site_per_second": [4.2, 4.2, 4.1, 4.1], "the_whole_molecule": {"vibrations": "calculated", "entropy_of_adsorption_J_per_mol_K_at_250_C_and_1_bar": -190, "desorption": {"log10_prefactor_per_second_at_250_C": 17.9, "arrhenius_activation_energy_eV_at_250_C": {"r²SCAN+rVV10": 1.13, "rev-vdW-DF2": 0.86, "optB88-vdW": 1.06, "HSE06-D3(BJ)": 1.23, "ωB97M-V": 1.16}, "log10_rate_constant_per_second": {"r²SCAN+rVV10": [4.4, 7.0, 8.7, 9.9], "rev-vdW-DF2": [7.6, 9.6, 10.9, 11.8], "optB88-vdW": [5.2, 7.6, 9.3, 10.4], "HSE06-D3(BJ)": [3.2, 6.0, 7.9, 9.2], "ωB97M-V": [4.0, 6.7, 8.5, 9.7], "spread": [4.4, 3.6, 3.0, 2.6]}}, "log10_share_of_sites_taken_if_it_did_not_react": {"r²SCAN+rVV10": [-0.4, -2.8, -4.6, -5.9], "rev-vdW-DF2": [-3.4, -5.4, -6.8, -7.7], "optB88-vdW": [-1.0, -3.5, -5.1, -6.3], "HSE06-D3(BJ)": [0.0, -1.8, -3.8, -5.1], "ωB97M-V": [-0.2, -2.5, -4.4, -5.6], "spread": [3.4, 3.6, 3.0, 2.6]}}, "reactions": [{"equation": "O–H* + MoOCl₄ → O–MoOCl₃* + HCl", "vibrations": "calculated and estimated", "over_its_transition_state_from_the_bound_molecule": {"log10_prefactor_per_second_at_250_C": 12.6, "arrhenius_activation_energy_eV_at_250_C": {"r²SCAN+rVV10": 0.42, "rev-vdW-DF2": 0.4, "optB88-vdW": 0.44, "HSE06-D3(BJ)": 0.52, "ωB97M-V": 0.64}, "log10_rate_constant_per_second": {"rev-vdW-DF2": [7.9, 8.8, 9.4, 9.8], "optB88-vdW": [7.3, 8.3, 9.0, 9.5], "HSE06-D3(BJ)": [6.4, 8.4, 9.0], "ωB97M-V": [5.0, 6.5, 7.5, 8.2]}}, "log10_reverse_rate_constant_per_second": {"rev-vdW-DF2": [5.6, 7.1, 8.0, 8.8], "HSE06-D3(BJ)": [4.4, 6.1, 7.2, 8.0], "ωB97M-V": [3.4, 5.2, 6.5, 7.4]}, "desorption_of_its_by_product": {"log10_prefactor_per_second_at_250_C": 15.9, "arrhenius_activation_energy_eV_at_250_C": {"r²SCAN+rVV10": 0.43, "rev-vdW-DF2": 0.37, "optB88-vdW": 0.42, "HSE06-D3(BJ)": 0.39, "ωB97M-V": 0.33}, "log10_rate_constant_per_second": {"r²SCAN+rVV10": [10.8, 11.8, 12.4, 12.9], "rev-vdW-DF2": [11.6, 12.4, 13.0, "at once"], "optB88-vdW": [10.9, 11.9, 12.5, 13.0], "HSE06-D3(BJ)": [11.3, 12.2, 12.8, "at once"], "ωB97M-V": [12.0, 12.8, "at once", "at once"], "spread": [1.2, 1.0, null, null]}}, "log10_chance_that_a_colliding_molecule_reacts_before_it_leaves": {"r²SCAN+rVV10": [0.0, 0.0, -0.1, -0.5], "optB88-vdW": [0.0, -0.1, -0.4, -1.0], "HSE06-D3(BJ)": [0.0, 0.0, -0.1, -0.4], "ωB97M-V": [0.0, -0.4, -1.0, -1.6]}, "log10_rate_per_site_per_second_if_it_were_the_only_reaction": {"r²SCAN+rVV10": [4.2, 4.1, 3.6], "optB88-vdW": [4.2, 4.1, 3.7, 3.1], "HSE06-D3(BJ)": [4.2, 4.1, 3.7], "ωB97M-V": [4.1, 3.7, 3.1, 2.5]}}, {"equation": "MoOCl₄ → MoOCl₃* + Cl*", "note": "By r²SCAN+rVV10 at 150 °C its product mostly falls back, so its rate rests on the assumed further step, and would be higher if that is quicker.", "vibrations": "calculated", "over_its_transition_state_from_the_bound_molecule": {"log10_prefactor_per_second_at_250_C": 11.9, "log10_rate_constant_per_second": {"r²SCAN+rVV10": [5.6, 7.7, 8.2], "rev-vdW-DF2": [5.9, 7.0, 8.4], "optB88-vdW": [5.8, 7.0, 8.3], "HSE06-D3(BJ)": [5.8, 7.0, 8.3]}}, "log10_rate_per_site_per_second_if_it_were_the_only_reaction": {"r²SCAN+rVV10": [3.6, 0.5, -1.9, -3.6], "rev-vdW-DF2": [0.4, -2.5, -4.4, -5.7], "optB88-vdW": [3.0, -0.3, -4.2], "HSE06-D3(BJ)": [1.7, -0.8, -2.7]}}]}, "notes_on_the_results": {"doubts": ["This is one patch of 1.5 nm² of one glass, whose sites differ from each other and from other patches'. It has a hollow about 5 Å deep. In r²SCAN+rVV10 its three water molecules gain 1.35, 1.05 and 0.44 eV in turn, so the last is too weakly bound to stay even in moist air, and the second would probably desorb in a hot, dry reactor.", "D3's coefficients for Mo switch near these structures, by a step of about 0.08 eV for each such atom, so HSE06-D3(BJ)'s values are less sure."]}, "run_times": ["placing of the adsorbate's starts, by geometry alone: 3 s on 4 vCPUs (AMD EPYC).", "relaxations with a learned potential, and not DFT, 2 runs (123 atoms): 2 to 25 s each on one shared H100.", "anneals by molecular dynamics, and relaxations with a learned potential, and not DFT, 3 runs (121 to 123 atoms): 21 to 71 s each on one shared H100.", "search for poses with the learned potential PET-MAD-S 1.6.0 and D3 (123 atoms): 1,106 s on 16 vCPUs (AMD EPYC).", "r²SCAN+rVV10 relaxation, with the learned potential PET-MAD choosing the steps, 12 runs (117 to 123 atoms): 47 to 345 s each on 16 vCPUs (AMD EPYC, Intel Xeon).", "r²SCAN+rVV10 single point, with a search for lower electronic states, 12 runs (117 to 123 atoms): 109 to 637 s each on 16 vCPUs (AMD EPYC, Intel Xeon).", "r²SCAN+rVV10 relaxation of a molecule in the DFT code, with the learned potential PET-MAD choosing the steps, 2 runs (2 to 6 atoms): 19 to 57 s each on 8 vCPUs (AMD EPYC, Intel Xeon).", "r²SCAN+rVV10 single point of a molecule in the DFT code, with a search for lower electronic states, 2 runs (2 to 6 atoms): 23 to 74 s each on 8 vCPUs (AMD EPYC, Intel Xeon).", "search for the step's paths with the learned potential PET-MAD and D3(BJ), 3 runs (123 atoms): 3,566 to 5,036 s each on 16 vCPUs (Intel Xeon).", "first guesses at the step's saddles with the learned potential PET-MAD and D3(BJ), 3 runs (123 atoms): 371 to 460 s each on 16 vCPUs (Intel Xeon).", "searches for saddles and their ends with a learned potential, and not DFT, 9 runs (123 atoms): 17 to 388 s each on one shared H100.", "turning groups about their bonds, with no energies, 3 runs: 1 to 2 s each on 4 vCPUs (AMD EPYC, Intel Xeon).", "checks of the proposed structures with the learned potential PET-MAD and D3(BJ), 3 runs (123 atoms): 340 to 2,087 s each on 8 vCPUs (AMD EPYC).", "r²SCAN+rVV10 search for saddles and their ends in the DFT code, with the learned potential PET-MAD choosing the steps, 2 runs (123 atoms): 1,011 to 2,141 s each on 32 vCPUs (AMD EPYC, Intel Xeon).", "rev-vdW-DF2 single point of a molecule in the DFT code, with a search for lower electronic states, 2 runs (2 to 6 atoms): 15 to 56 s each on 8 vCPUs (Intel Xeon).", "optB88-vdW single point of a molecule in the DFT code, with a search for lower electronic states, 2 runs (2 to 6 atoms): 14 to 19 s each on 8 vCPUs (AMD EPYC, Intel Xeon).", "HSE06-D3(BJ) single point of a molecule in the DFT code, with a search for lower electronic states, 2 runs (2 to 6 atoms): 14 to 29 s each on 8 vCPUs (AMD EPYC, Intel Xeon).", "rev-vdW-DF2 single point, with a search for lower electronic states, 2 runs (117 to 123 atoms): 44 to 490 s each on 16 vCPUs (AMD EPYC, Intel Xeon).", "optB88-vdW single point, with a search for lower electronic states, 2 runs (117 to 123 atoms): 42 to 134 s each on 16 vCPUs (AMD EPYC, Intel Xeon).", "HSE06-D3(BJ) single point, with a search for lower electronic states (117 atoms): 24 s on one H200.", "rev-vdW-DF2 single points on 3 structures in the DFT code, with a search for lower electronic states (123 atoms): 386 s on 16 vCPUs (Intel Xeon).", "optB88-vdW single points on 3 structures in the DFT code, with a search for lower electronic states (123 atoms): 517 s on 16 vCPUs (AMD EPYC).", "HSE06-D3(BJ) single points on 3 structures in the DFT code, with a search for lower electronic states (123 atoms): 65 s on one H100.", "ωB97M-V single point of a molecule in the DFT code, with a search for lower electronic states, 2 runs (2 to 6 atoms): 48 to 63 s each on 8 vCPUs (AMD EPYC, Intel Xeon).", "ωB97M-V single point, with a search for lower electronic states (117 atoms): 45 s on one H200.", "rev-vdW-DF2 single points on 4 structures in the DFT code, with a search for lower electronic states (123 atoms): 232 s on 16 vCPUs (AMD EPYC).", "optB88-vdW single points on 4 structures in the DFT code, with a search for lower electronic states (123 atoms): 343 s on 16 vCPUs (Intel Xeon).", "HSE06-D3(BJ) single points on 4 structures in the DFT code, with a search for lower electronic states (123 atoms): 82 s on one H100.", "ωB97M-V single points on 4 structures in the DFT code, with a search for lower electronic states (123 atoms): 214 s on one H100.", "r²SCAN+rVV10 force constants by finite differences in the DFT code, 7 runs (117 to 123 atoms): 141 to 1,421 s each on 16 vCPUs (AMD EPYC, Intel Xeon).", "r²SCAN+rVV10 force constants by finite differences in the DFT code (6 atoms): 155 s on 8 vCPUs (AMD EPYC).", "HSE06-D3(BJ) single point, with a search for lower electronic states (123 atoms): 21 s on one H100.", "ωB97M-V single point, with a search for lower electronic states (123 atoms): 65 s on one H100."]}